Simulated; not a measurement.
{"property": "capture of carriers at a defect's level", "host": "monoclinic HfO₂", "formula": "HfO2", "space_group": "P2_1/c", "defect": "C on a site of O next to Ti on a site of Hf", "symbol": "C_O–Ti_Hf", "level": "(+1/0)", "lies_on": "site 2 of O's 2 kinds (3 Hf at a mean 2.08 Å in the crystal)", "method": "Every value is calculated by DFT, and not measured, in our plane-wave PAW DFT code. Each is under its method's name: the screened hybrid HSE06; DD-r²SCAN, which is r²SCAN with a share of 1/ε∞ = 0.22 of unscreened exact exchange; the middle-range hybrid HISS; or plain r²SCAN, whose gap is too narrow. The cell has 144 sites, on r²SCAN's lattice, with one mean-value k-point and smooth cutoffs centred on 510 eV (HSE06 and HISS) and 540 eV (DD-r²SCAN and r²SCAN). Each charge's start came from a search of many sites, shapes and spins in r²SCAN and HSE06, on an earlier build. HSE06 relaxed those starts. To find two states that a downhill path joins, one charge's structure is then given the other charge and relaxed. Each method relaxed both states at those spins, and followed each along the line through the minima, with closed shells kept unpolarised. Lower electronic states were searched for at both minima's structures, and not at the other points. The points take a looser SCF tolerance than the default, which moved a test's energy by under 0.2 meV. Where the carrier leaves its orbital on the defect, the difference of the two curves is extended as a straight line. Levels have Kumagai and Oba's correction (Phys. Rev. B 89, 195205), and count from that method's own band edges. The ions beyond the cell are added, as a second vibration that a point charge displaces, to the relaxation energies, Huang–Rhys factors, light, barriers and cross-sections. Cross-sections follow Alkauskas, Yan and Van de Walle (Phys. Rev. B 90, 075202), on each method's anharmonic curves. All take HSE06's electron–phonon coupling with the bands within 26 meV of the edge, uncorrected for the cell's charge, and a point charge's Sommerfeld factor at HSE06's harmonic mean mass. That analysis is by our own code. There is no spin–orbit coupling, dispersion term, vibrational entropy or narrowing of the gap by vibrations.", "lab_check": {"result": "This kind missed most of the marks that were set before it was compared with measurements. Only its levels passed. The figures are HSE06's, mostly for Si, Ge and GaN, and no gate oxide or silicon nitride was checked.", "levels": "Passed in HSE06 and DD-r²SCAN, and missed in the other two. 55 of 57 were found, and missed by 0.13 eV on average (10% of the gap), and by up to 0.67. DD-r²SCAN's missed by 0.13, HISS's by 0.18 and r²SCAN's by 0.28. Differences within a host missed by 0.14 eV, which is 90% of their mean size, though those over 0.2 eV had the right sign in 93% of pairs. The only three in oxides (Ga₂O₃ and ZnO) were all about 0.4 eV too shallow (34 to 71% of their depth). HSE06's gaps of GaN and AlN are 8% too narrow, and the other hybrids' 5 to 16% too wide. Oxides' gaps may be further off.", "relaxation_energies": "Missed. 20 were too large by 0.17 eV on average (53% of the measured mean), as an offset and not a factor, and the other hybrids' were larger still. In GaN about 0.07 eV of that comes from how the measured ones are defined. Changes within a host were good to 28%, and those over 0.1 eV had the right sign in 96% of pairs. Ten phonon energies were 37% too low, largely as they leave out the ions beyond the cell.", "light": "Missed. All 16 energies were too low, by 0.45 eV on average (17%; DD-r²SCAN's missed by 12% and HISS's by 11%) and by up to 1.3 in ZnO, though changes over 0.2 eV within a host all had the right sign. Ten widths in GaN were within 11% on average, but their order was unreliable.", "cross_sections": "Missed badly. 30 of 44 got a value. The 16 that release under three times their relaxation energy were off by a median factor of 10, and by up to 10⁵. The other 14 were off by a median factor of about 6,000, and by up to 10¹⁰ or more, nearly all too low, as were all 7 at attractive centres.", "barriers": "Missed. The cross-sections' own had a value for only 11, which missed by 0.02 eV on average, or as much as their size. Of the 16 classical barriers on the curves, 8 were under 0.1 eV, and the rest were 0.12 to 2.3 eV. So a high barrier or a small cross-section here doesn't show that the real capture is slow."}, "known_error": "A random sample, of 69 levels of 25 defects, was repeated in HSE06 in a cell about twice as large, at one k-point. In gaps over 2 eV the levels moved by 0.3% of the gap on average, the relaxation energies by 1.5% of their mean and the barriers by 5% of theirs. In narrower gaps those were 1.3%, 7% and 27%, the last mostly in a few cases. Cross-sections typically moved under twofold, but at worst by over 10⁵ (in Ge). By the later, fuller set of those repeats, about one in nine distances between the minima, and one in seven Huang–Rhys factors, moved by 10% or more. Searching 26 crossings in all coordinates changed their barriers by about 20% of their mean, and lowered 5 by over 0.1 eV. In a small cell, VASP's HSE06 repeated 172 sums of the two relaxation energies to 0.3% of their mean in the wider gaps, and to 0.5% in the narrower. In one more it ended in another electronic state, and was 55% higher. A barrier that rests on an extended curve is rough. Searching 61 defects again, with three times the random moves, found a lower state at 7 of their 183 stable charges (4%).", "definitions": "Q is the mass-weighted distance along the straight line from the higher charge's minimum (x = 0) to the lower's (x = 1). A charge's relaxation energy is its energy at the other's structure above its own minimum. Its phonon energy is from the cell's curvature along Q about that minimum, and its Huang–Rhys factor counts the phonons in its relaxation. A barrier on the curves is the least classical energy at which the two states meet, with the carrier at its band's edge. Tunnelling or a crossing off the line can make a real activation energy far lower, and a repulsive centre's field adds to it. Marcus's is (released − λ)²/4λ, for the mean relaxation energy λ, where the two are within twofold. A capture is inverted if it releases more than the final charge's relaxation energy. Light's energies are vertical ones, between the level and that band's edge. They're given where they lie in the gap and both charges keep the carrier on the defect, and don't show that it glows. A width is at half height, for a Gaussian. It takes one vibration along the line for all those in the cell, and so is narrower than they would give wherever soft and stiff ones both take part. A cross-section is for direct capture by many phonons alone, into one final structure, and is the coefficient over √(3kT/m), with the density-of-states mass. It leaves out capture through excited or hydrogen-like states, other vibrations, Auger capture and light, so a real one can be far larger. The carrier is taken to be in its band, though many oxides trap holes by themselves. A host's atom between the sites, with an empty site beside it, has sometimes just swung aside by about 1 Å, with its bonds whole. A small v is a vacancy.", "notes_with_values_in_HSE06_unless_they_name_another_method": ["In this host HSE06 traps a hole with no defect, about 0.11 eV from its band's edge. So a defect binds one only by as much as its level is deeper than that.", "Some of these results are doubtful; see the notes after them."], "band_gap_eV": {"HSE06": 5.72, "DD-r²SCAN": 6.58, "HISS": 6.58, "r²SCAN": 4.59}, "level_above_valence_band_eV": {"HSE06": 3.47, "DD-r²SCAN": 4.0, "HISS": 4.16, "r²SCAN": 2.7}, "distance_between_the_minima_u½Å": {"HSE06": 2.9, "DD-r²SCAN": 2.85, "HISS": 2.84, "r²SCAN": 2.86}, "longest_move_of_an_atom_Å": {"HSE06": 0.17, "DD-r²SCAN": 0.16, "HISS": 0.16, "r²SCAN": 0.17}, "part_of_each_relaxation_energy_from_ions_beyond_the_cell_eV": 0.28, "states": [{"charge": 1, "net_spin_μB": 1, "structure_in_HSE06": "One C lies 0.77 Å from a 3-fold site of O, with 1 O at 1.38 Å, 1 Ti at 1.96 Å and 2 Hf at 2.36 to 2.68 Å. One Ti lies on a 7-fold site of Hf, with 1 C at 1.96 Å and 6 O at 1.98 to 2.23 Å. Those two atoms are 1.96 Å apart.", "relaxation_energy_eV": {"HSE06": 1.16, "DD-r²SCAN": 1.2, "HISS": 1.26, "r²SCAN": 1.09}, "phonon_energy_meV": {"HSE06": 30, "DD-r²SCAN": 31, "HISS": 32, "r²SCAN": 29}, "Huang_Rhys_factor": {"HSE06": 33.0, "DD-r²SCAN": 33.0, "HISS": 34.0, "r²SCAN": 31.0}}, {"charge": 0, "net_spin_μB": 0, "structure_in_HSE06": "One C lies 0.66 Å from a 3-fold site of O, with 1 O at 1.48 Å, 1 Ti at 1.88 Å and 2 Hf at 2.32 to 2.39 Å. One Ti lies on a 7-fold site of Hf, with 1 C at 1.88 Å and 6 O at 2.03 to 2.27 Å. Those two atoms are 1.88 Å apart.", "relaxation_energy_eV": {"HSE06": 1.1, "DD-r²SCAN": 1.14, "HISS": 1.2, "r²SCAN": 1.02}, "phonon_energy_meV": {"HSE06": 29, "DD-r²SCAN": 30, "HISS": 31, "r²SCAN": 28}, "Huang_Rhys_factor": {"HSE06": 31.0, "DD-r²SCAN": 31.0, "HISS": 32.0, "r²SCAN": 29.0}}], "electron_capture": {"reaction": "C_O–Ti_Hf(+1) + e⁻ → C_O–Ti_Hf(0)", "centre": "attractive", "energy_released_eV": {"HSE06": 2.25, "DD-r²SCAN": 2.58, "HISS": 2.42, "r²SCAN": 1.89}, "Marcus's_barrier_eV": {"HSE06": 0.28, "DD-r²SCAN": 0.43, "HISS": 0.29, "r²SCAN": 0.16}, "emitted_light_eV": {"HSE06": 1.15, "DD-r²SCAN": 1.44, "HISS": 1.22, "r²SCAN": 0.87}, "its_width_at_0_K_eV": {"HSE06": 0.5, "DD-r²SCAN": 0.51, "HISS": 0.52, "r²SCAN": 0.48}, "absorbed_light_that_frees_the_carrier_eV": {"HSE06": 3.42, "DD-r²SCAN": 3.78, "HISS": 3.68, "r²SCAN": 2.98}, "doubts_on_the_cross_section": "An attractive centre often captures much faster through its hydrogen-like states.", "direct_multiphonon_cross_section_at_300_K_cm²": {"HSE06": 4.8e-19, "DD-r²SCAN": 9.4e-21, "HISS": 3.4e-19, "r²SCAN": 1e-17}, "its_range_among_the_hybrids_in_decades": 1.7, "in_HSE06": {"coupling_eV_per_u½Å": 0.0026, "coupling_taken_at": "C_O–Ti_Hf(0)", "Sommerfeld_factor_at_300_K": 10.0, "coefficient_at_300_K_cm³_per_s": 4.5e-12, "cross_section_cm²": {"150 K": 1.9e-19, "450 K": 1.4e-18}, "its_activation_energy_near_300_K_eV": 0.06}}, "hole_capture": {"reaction": "C_O–Ti_Hf(0) + h⁺ → C_O–Ti_Hf(+1)", "centre": "neutral", "energy_released_eV": {"HSE06": 3.47, "DD-r²SCAN": 4.0, "HISS": 4.16, "r²SCAN": 2.7}, "Marcus's_barrier_eV": {"HSE06": 1.2, "DD-r²SCAN": 1.71, "HISS": 1.75, "r²SCAN": 0.64}, "emitted_light_eV": {"HSE06": 2.3, "DD-r²SCAN": 2.8, "HISS": 2.9, "r²SCAN": 1.61}, "its_width_at_0_K_eV": {"HSE06": 0.53, "DD-r²SCAN": 0.54, "HISS": 0.55, "r²SCAN": 0.51}, "absorbed_light_that_frees_the_carrier_eV": {"HSE06": 4.57, "DD-r²SCAN": 5.14, "HISS": 5.35, "r²SCAN": 3.72}, "direct_multiphonon_cross_section_at_300_K_cm²": {"HSE06": "under 1e-24", "DD-r²SCAN": "under 1e-24", "HISS": "under 1e-24", "r²SCAN": 2.1e-22}, "in_HSE06": {"coupling_eV_per_u½Å": 0.0028, "coupling_taken_at": "C_O–Ti_Hf(+1)", "Sommerfeld_factor_at_300_K": 1.0}}, "agreement_between_methods": {"the_level_lies": {"in the gap's upper half": "HSE06, DD-r²SCAN, HISS and r²SCAN"}, "the_lower_barrier_on_the_curves_is": {"the electron's": "HSE06, DD-r²SCAN, HISS and r²SCAN"}, "the_electron's_capture_is": {"inverted": "HSE06, DD-r²SCAN, HISS and r²SCAN"}, "the_hole's_capture_is": {"inverted": "HSE06, DD-r²SCAN, HISS and r²SCAN"}, "range_of_λ_among_the_hybrids_as_percent_of_its_mean": 8}, "atoms_in_HSE06": {"orbital_that_takes_the_carrier": "By Löwdin's projections at x = 0.5 and one k-point, which can make like atoms differ, it has 44% on C1 (mostly p), 21% on Ti1 (mostly d) and 8% on O1 (mostly p), and 1% on the half of the atoms that is furthest from the defect.", "bonds_and_near_distances_that_change_most_Å_from_+1_to_0": ["Hf2–C1 2.680 → 2.394", "Hf2–O8 2.098 → 2.258", "O1–C1 1.378 → 1.485", "Hf3–C1 3.118 → 3.195", "C1–Ti1 1.959 → 1.883", "O5–Ti1 2.142 → 2.217"], "columns": "atom | place at x = 0, in Å from the defect's middle | move to x = 1, in Å | moments at x = 0 and 1, in μB | Bader charges likewise", "nearest_atoms": ["C1 | 0.85 0.40 -0.26 | -0.07 0.08 -0.07 | 0.49 0.00 | -0.30 -0.78", "Ti1 | -0.85 -0.40 0.26 | 0.06 0.04 -0.02 | 0.12 0.00 | 2.16 2.09", "O1 | 1.15 -0.85 0.23 | 0.02 0.03 0.03 | 0.13 0.00 | -1.26 -1.21", "O2 | -2.19 0.70 1.23 | 0.00 0.02 0.02 | 0.00 0.00 | -1.37 -1.39", "O3 | -1.26 -1.82 -1.10 | 0.01 -0.02 -0.03 | 0.01 0.00 | -1.38 -1.39", "O4 | -1.68 0.67 -1.31 | -0.08 0.00 0.01 | 0.01 0.00 | -1.38 -1.39", "O5 | -1.66 -1.97 1.48 | -0.01 -0.01 -0.01 | 0.00 0.00 | -1.39 -1.40", "O6 | 0.07 0.20 2.20 | -0.04 -0.04 0.09 | 0.04 0.00 | -1.34 -1.34", "Hf1 | 2.40 2.19 -0.13 | -0.04 -0.01 0.01 | 0.04 0.00 | 2.69 2.67", "Hf2 | -0.16 1.73 -2.36 | 0.06 -0.12 0.11 | 0.04 0.00 | 2.75 2.71", "O7 | 3.02 0.74 1.30 | 0.01 0.01 0.00 | 0.01 0.00 | -1.40 -1.40", "Hf3 | 1.84 -0.73 2.47 | -0.03 0.01 -0.03 | 0.03 0.00 | 2.77 2.76", "O8 | -0.79 3.18 -3.73 | 0.00 -0.01 0.01 | 0.00 0.00 | -1.40 -1.41"]}, "curves_in_HSE06": {"columns": "x | Q in u½Å | the cell's energy in eV above its own minimum, of C_O–Ti_Hf(+1) | of C_O–Ti_Hf(0). Brackets mark a point that the curve leaves out, as one charge's electrons are changing their state there or before it, and a dash one that wasn't obtained.", "points": ["-1.63 | -4.72 | 2.611 | (5.135)", "-1.21 | -3.51 | 1.411 | 3.801", "-0.81 | -2.34 | 0.609 | 2.588", "-0.40 | -1.15 | 0.144 | 1.572", "0.00 | 0.00 | 0.000 | 0.817", "0.25 | 0.72 | 0.056 | 0.465", "0.50 | 1.45 | 0.222 | 0.210", "0.75 | 2.17 | 0.496 | 0.053", "1.00 | 2.90 | 0.881 | 0.000", "1.41 | 4.07 | 1.749 | 0.149", "1.81 | 5.24 | 2.926 | 0.618", "2.20 | 6.36 | 4.388 | 1.425", "2.58 | 7.47 | (6.035) | 2.634"]}, "host_crystal": {"primitive_cell_Å": ["5.1136 0.0000 -0.0068", "0.0000 5.1816 0.0000", "-0.8647 0.0000 5.2237"], "supercell_matrix": [[-1, 2, -1], [1, 2, 1], [2, -1, -1]], "nearest_image_Å": 12.4, "means_over_directions_in_r²SCAN": {"optical_permittivity": 4.55, "static_permittivity": 17.6, "mean_longitudinal_optical_phonon_meV": 83}, "masses_of_one_band_and_valley_in_HSE06": {"electron": {"density_of_states": 1.6, "harmonic_mean": 1.3}, "hole": {"density_of_states": 3.1, "harmonic_mean": 2.7}}}, "notes_on_the_results": {"notes_with_values_in_HSE06_unless_they_name_another_method": ["C_O–Ti_Hf(+1) is never the lowest charge (a negative U), by at least 0.11 eV: +2 and -2 are equal at 3.20 eV from the valence band's edge, though their lowest states and its own aren't all on one kind of site.", "This C_O–Ti_Hf(0) lies 0.22 eV above the lowest that was found at that charge, which lies on site 1 of O's 2 kinds (4 Hf at a mean 2.20 Å in the crystal). The level between the two charges' lowest states, which needs a change of site, is at 3.24 eV from the valence band's edge.", "C_O–Ti_Hf(0) is never the lowest charge (a negative U), by at least 0.15 eV: +2 and -2 are equal at 3.20 eV from the valence band's edge, though their lowest states and its own aren't all on one kind of site.", "At the other charge's structure C_O–Ti_Hf(0) has a lower electronic state than the one whose values are given: by 0.06 eV in DD-r²SCAN (net spin 0 μB) and 0.15 eV in HISS (net spin 0 μB)."]}, "run_times": ["HSE06 relaxation and search for lower electronic states in our DFT code, 4 runs (144 atoms): 32 to 39 s each on one H100.", "HSE06 in our DFT code: both charges' relaxations, the points of both curves, and the searches for lower electronic states (144 atoms): 284 s on one H100.", "HSE06 relaxation of the perfect supercell, and band edges in the primitive cell, in our DFT code (144 atoms): 19 s on one H200.", "HSE06 electron–phonon couplings with the band edges in our DFT code (144 atoms): 170 s on one H100.", "DD-r²SCAN in our DFT code: both charges' relaxations, the points of both curves, and the searches for lower electronic states (144 atoms): 370 s on one H100.", "DD-r²SCAN relaxation of the perfect supercell, and band edges in the primitive cell, in our DFT code (144 atoms): 17 s on one H200.", "HISS in our DFT code: both charges' relaxations, the points of both curves, and the searches for lower electronic states (144 atoms): 360 s on one H100.", "HISS relaxation of the perfect supercell, and band edges in the primitive cell, in our DFT code (144 atoms): 49 s on one H200.", "r²SCAN in our DFT code: both charges' relaxations, the points of both curves, and the searches for lower electronic states (144 atoms): 1,570 s on 32 vCPUs (Intel Xeon 6975P-C).", "r²SCAN relaxation of the perfect supercell, and band edges in the primitive cell, in our DFT code (144 atoms): 20 s on 32 vCPUs (AMD EPYC)."]}